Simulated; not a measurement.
{"series": "Core levels after adsorption of HfI4 on amorphous SiO₂", "what_changes": "how the surface is ended", "about": "These values are gathered from the members' own records, and the series may have further members that aren't given here. A pair of members is compared in the methods that have both. The methods disagree on it if two put it in opposite orders, each by more than any stated margin, and it's otherwise too close to tell if one is within that margin. Signs are counted likewise. A percentage is null where the mean size is within the margin. Agreement between methods doesn't show that they're right.", "quantities": [{"quantity": "Hf 4f7/2 binding energy from the clean face's vacuum level, in eV", "methods_and_checks": ["Plane-wave PAW DFT in VASP 6.6.1, as the difference of total energies with and without a core hole, corrected on a surface for the hole's periodic images. Each functional takes the same structure, which r²SCAN+rVV10 in our DFT code relaxed, mostly from a learned potential's proposal. Each element's binding energies are tied to one measured line, so the functionals' agreement on their size shows little, and it's their changes between members that test them. The runs have a frozen core, and on our test molecules r²SCAN's 2p shifts of Al, Si, P and S were on average 6 to 7% larger than all-electron PySCF's, by up to 0.6 eV, and some metals' were off by as large a share or more. A small shift whose initial- and final-state parts nearly cancel can be off by a larger one. A member with unlike atoms of an element gives the sort that its note names. Unless the quantity names an element, that atom can be of another element from one member to the next, as the one that binds comes first. Outside metals each face has its own zero, its vacuum level, so a change of binding energy between faces includes that of their potentials, and spectra wouldn't show it as it stands. Members can differ in their site and coverage, and their own records have the known errors."], "members": [{"member": "amorphous SiO₂ with 4.1 Si–CH₃ per nm²", "note": "4f7/2 of Hf in HfI4, bonded to 4 I, and to 2 O of the surface; its sort is unchecked against measurements", "r²SCAN": 21.79, "HSE06": 21.86, "PBEsol": 21.4}, {"member": "amorphous SiO₂ with 4.1 OH per nm²", "note": "4f7/2 of Hf in HfI4, bonded to 4 I, and to 2 O of the surface; its sort is unchecked against measurements", "r²SCAN": 22.34, "HSE06": 22.4, "PBEsol": 21.92}, {"member": "amorphous SiO₂ with 2.1 OSiMe₃ and 2.1 OH per nm²", "note": "4f7/2 of Hf in HfI4, bonded to 4 I, and to 2 O of the surface; its sort is unchecked against measurements", "r²SCAN": 21.7, "HSE06": 21.76, "PBEsol": 21.29}, {"member": "dried amorphous SiO₂, with strained, exposed Si and 1.4 free OH per nm²", "note": "4f7/2 of Hf in HfI4, bonded to 4 I, and to O of the surface; its sort is unchecked against measurements", "r²SCAN": 22.79, "HSE06": 22.84, "PBEsol": 22.4}], "agreement": {"margin": 0.1, "all methods": {"on_each_member's_sign": {"agree": 4, "disagree": 0}, "on_each_pair's_order": {"agree": 5, "disagree": 0, "too_close_to_tell": 1}}, "HSE06 against r²SCAN": {"on_each_member's_sign": {"agree": 4, "disagree": 0}, "on_each_pair's_order": {"agree": 5, "disagree": 0, "too_close_to_tell": 1}, "mean_difference": 0.06, "mean_absolute_difference_as_percent_of_the_mean_size": 0.3, "mean_absolute_difference_in_changes_between_members_as_percent_of_their_mean_size": 1.6}, "PBEsol against r²SCAN": {"on_each_member's_sign": {"agree": 4, "disagree": 0}, "on_each_pair's_order": {"agree": 5, "disagree": 0, "too_close_to_tell": 1}, "mean_difference": -0.402, "mean_absolute_difference_as_percent_of_the_mean_size": 1.8, "mean_absolute_difference_in_changes_between_members_as_percent_of_their_mean_size": 2.9}}}, {"quantity": "shift from free HfI4's Hf bonded to 4 I, in eV", "methods_and_checks": ["Plane-wave PAW DFT in VASP 6.6.1, as the difference of total energies with and without a core hole, corrected on a surface for the hole's periodic images. Each functional takes the same structure, which r²SCAN+rVV10 in our DFT code relaxed, mostly from a learned potential's proposal. Each element's binding energies are tied to one measured line, so the functionals' agreement on their size shows little, and it's their changes between members that test them. The runs have a frozen core, and on our test molecules r²SCAN's 2p shifts of Al, Si, P and S were on average 6 to 7% larger than all-electron PySCF's, by up to 0.6 eV, and some metals' were off by as large a share or more. A small shift whose initial- and final-state parts nearly cancel can be off by a larger one. A member with unlike atoms of an element gives the sort that its note names. Unless the quantity names an element, that atom can be of another element from one member to the next, as the one that binds comes first. Outside metals each face has its own zero, its vacuum level, so a change of binding energy between faces includes that of their potentials, and spectra wouldn't show it as it stands. Members can differ in their site and coverage, and their own records have the known errors."], "members": [{"member": "amorphous SiO₂ with 4.1 Si–CH₃ per nm²", "note": "4f7/2 of Hf in HfI4, bonded to 4 I, and to 2 O of the surface; counted from free HfI4's Hf bonded to 4 I; its sort is unchecked against measurements", "r²SCAN": -1.5, "HSE06": -1.48, "PBEsol": -1.56}, {"member": "amorphous SiO₂ with 4.1 OH per nm²", "note": "4f7/2 of Hf in HfI4, bonded to 4 I, and to 2 O of the surface; counted from free HfI4's Hf bonded to 4 I; its sort is unchecked against measurements", "r²SCAN": -0.95, "HSE06": -0.94, "PBEsol": -1.04}, {"member": "amorphous SiO₂ with 2.1 OSiMe₃ and 2.1 OH per nm²", "note": "4f7/2 of Hf in HfI4, bonded to 4 I, and to 2 O of the surface; counted from free HfI4's Hf bonded to 4 I; its sort is unchecked against measurements", "r²SCAN": -1.59, "HSE06": -1.58, "PBEsol": -1.66}, {"member": "dried amorphous SiO₂, with strained, exposed Si and 1.4 free OH per nm²", "note": "4f7/2 of Hf in HfI4, bonded to 4 I, and to O of the surface; counted from free HfI4's Hf bonded to 4 I; its sort is unchecked against measurements", "r²SCAN": -0.51, "HSE06": -0.5, "PBEsol": -0.55}], "agreement": {"margin": 0.1, "all methods": {"on_each_member's_sign": {"agree": 4, "disagree": 0}, "on_each_pair's_order": {"agree": 5, "disagree": 0, "too_close_to_tell": 1}}, "HSE06 against r²SCAN": {"on_each_member's_sign": {"agree": 4, "disagree": 0}, "on_each_pair's_order": {"agree": 5, "disagree": 0, "too_close_to_tell": 1}, "mean_difference": 0.0125, "mean_absolute_difference_as_percent_of_the_mean_size": 1.1, "mean_absolute_difference_in_changes_between_members_as_percent_of_their_mean_size": 0.8}, "PBEsol against r²SCAN": {"on_each_member's_sign": {"agree": 4, "disagree": 0}, "on_each_pair's_order": {"agree": 5, "disagree": 0, "too_close_to_tell": 1}, "mean_difference": -0.065, "mean_absolute_difference_as_percent_of_the_mean_size": 5.7, "mean_absolute_difference_in_changes_between_members_as_percent_of_their_mean_size": 4.2}}}, {"quantity": "I 3d5/2 binding energy from the clean face's vacuum level, in eV", "methods_and_checks": ["Plane-wave PAW DFT in VASP 6.6.1, as the difference of total energies with and without a core hole, corrected on a surface for the hole's periodic images. Each functional takes the same structure, which r²SCAN+rVV10 in our DFT code relaxed, mostly from a learned potential's proposal. Each element's binding energies are tied to one measured line, so the functionals' agreement on their size shows little, and it's their changes between members that test them. The runs have a frozen core, and on our test molecules r²SCAN's 2p shifts of Al, Si, P and S were on average 6 to 7% larger than all-electron PySCF's, by up to 0.6 eV, and some metals' were off by as large a share or more. A small shift whose initial- and final-state parts nearly cancel can be off by a larger one. A member with unlike atoms of an element gives the sort that its note names. Unless the quantity names an element, that atom can be of another element from one member to the next, as the one that binds comes first. Outside metals each face has its own zero, its vacuum level, so a change of binding energy between faces includes that of their potentials, and spectra wouldn't show it as it stands. Members can differ in their site and coverage, and their own records have the known errors."], "members": [{"member": "amorphous SiO₂ with 4.1 Si–CH₃ per nm²", "note": "3d5/2 of I in HfI4, bonded to Hf; its sort is unchecked against measurements", "r²SCAN": 623.79, "HSE06": 623.82, "PBEsol": 623.83}, {"member": "amorphous SiO₂ with 4.1 OH per nm²", "note": "3d5/2 of I in HfI4, bonded to Hf; the mean of 2 at 624.20 and 2 at 624.72 in r²SCAN; its sort is unchecked against measurements", "r²SCAN": 624.46, "HSE06": 624.49, "PBEsol": 624.47}, {"member": "amorphous SiO₂ with 2.1 OSiMe₃ and 2.1 OH per nm²", "note": "3d5/2 of I in HfI4, bonded to Hf; its sort is unchecked against measurements", "r²SCAN": 623.8, "HSE06": 623.83, "PBEsol": 623.83}, {"member": "dried amorphous SiO₂, with strained, exposed Si and 1.4 free OH per nm²", "note": "3d5/2 of I in HfI4, bonded to Hf; its sort is unchecked against measurements", "r²SCAN": 625.15, "HSE06": 625.18, "PBEsol": 625.17}], "agreement": {"margin": 0.1, "all methods": {"on_each_member's_sign": {"agree": 4, "disagree": 0}, "on_each_pair's_order": {"agree": 5, "disagree": 0, "too_close_to_tell": 1}}, "HSE06 against r²SCAN": {"on_each_member's_sign": {"agree": 4, "disagree": 0}, "on_each_pair's_order": {"agree": 5, "disagree": 0, "too_close_to_tell": 1}, "mean_difference": 0.03, "mean_absolute_difference_as_percent_of_the_mean_size": 0.0, "mean_absolute_difference_in_changes_between_members_as_percent_of_their_mean_size": 0.0}, "PBEsol against r²SCAN": {"on_each_member's_sign": {"agree": 4, "disagree": 0}, "on_each_pair's_order": {"agree": 5, "disagree": 0, "too_close_to_tell": 1}, "mean_difference": 0.025, "mean_absolute_difference_as_percent_of_the_mean_size": 0.0, "mean_absolute_difference_in_changes_between_members_as_percent_of_their_mean_size": 2.1}}}, {"quantity": "shift from free HfI4's I bonded to Hf, in eV", "methods_and_checks": ["Plane-wave PAW DFT in VASP 6.6.1, as the difference of total energies with and without a core hole, corrected on a surface for the hole's periodic images. Each functional takes the same structure, which r²SCAN+rVV10 in our DFT code relaxed, mostly from a learned potential's proposal. Each element's binding energies are tied to one measured line, so the functionals' agreement on their size shows little, and it's their changes between members that test them. The runs have a frozen core, and on our test molecules r²SCAN's 2p shifts of Al, Si, P and S were on average 6 to 7% larger than all-electron PySCF's, by up to 0.6 eV, and some metals' were off by as large a share or more. A small shift whose initial- and final-state parts nearly cancel can be off by a larger one. A member with unlike atoms of an element gives the sort that its note names. Unless the quantity names an element, that atom can be of another element from one member to the next, as the one that binds comes first. Outside metals each face has its own zero, its vacuum level, so a change of binding energy between faces includes that of their potentials, and spectra wouldn't show it as it stands. Members can differ in their site and coverage, and their own records have the known errors."], "members": [{"member": "amorphous SiO₂ with 4.1 Si–CH₃ per nm²", "note": "3d5/2 of I in HfI4, bonded to Hf; counted from free HfI4's I bonded to Hf; its sort is unchecked against measurements", "r²SCAN": -2.51, "HSE06": -2.52, "PBEsol": -2.49}, {"member": "amorphous SiO₂ with 4.1 OH per nm²", "note": "3d5/2 of I in HfI4, bonded to Hf; the mean of 2 at -2.10 and 2 at -1.58 in r²SCAN; counted from free HfI4's I bonded to Hf; its sort is unchecked against measurements", "r²SCAN": -1.84, "HSE06": -1.85, "PBEsol": -1.85}, {"member": "amorphous SiO₂ with 2.1 OSiMe₃ and 2.1 OH per nm²", "note": "3d5/2 of I in HfI4, bonded to Hf; counted from free HfI4's I bonded to Hf; its sort is unchecked against measurements", "r²SCAN": -2.5, "HSE06": -2.52, "PBEsol": -2.49}, {"member": "dried amorphous SiO₂, with strained, exposed Si and 1.4 free OH per nm²", "note": "3d5/2 of I in HfI4, bonded to Hf; counted from free HfI4's I bonded to Hf; its sort is unchecked against measurements", "r²SCAN": -1.14, "HSE06": -1.16, "PBEsol": -1.15}], "agreement": {"margin": 0.1, "all methods": {"on_each_member's_sign": {"agree": 4, "disagree": 0}, "on_each_pair's_order": {"agree": 5, "disagree": 0, "too_close_to_tell": 1}}, "HSE06 against r²SCAN": {"on_each_member's_sign": {"agree": 4, "disagree": 0}, "on_each_pair's_order": {"agree": 5, "disagree": 0, "too_close_to_tell": 1}, "mean_difference": -0.015, "mean_absolute_difference_as_percent_of_the_mean_size": 0.8, "mean_absolute_difference_in_changes_between_members_as_percent_of_their_mean_size": 0.8}, "PBEsol against r²SCAN": {"on_each_member's_sign": {"agree": 4, "disagree": 0}, "on_each_pair's_order": {"agree": 5, "disagree": 0, "too_close_to_tell": 1}, "mean_difference": 0.0025, "mean_absolute_difference_as_percent_of_the_mean_size": 0.6, "mean_absolute_difference_in_changes_between_members_as_percent_of_their_mean_size": 2.3}}}, {"quantity": "shift from the substrate's own line, of a surface atom that the species has changed, in eV", "methods_and_checks": ["Plane-wave PAW DFT in VASP 6.6.1, as the difference of total energies with and without a core hole, corrected on a surface for the hole's periodic images. Each functional takes the same structure, which r²SCAN+rVV10 in our DFT code relaxed, mostly from a learned potential's proposal. Each element's binding energies are tied to one measured line, so the functionals' agreement on their size shows little, and it's their changes between members that test them. The runs have a frozen core, and on our test molecules r²SCAN's 2p shifts of Al, Si, P and S were on average 6 to 7% larger than all-electron PySCF's, by up to 0.6 eV, and some metals' were off by as large a share or more. A small shift whose initial- and final-state parts nearly cancel can be off by a larger one. A member with unlike atoms of an element gives the sort that its note names. Unless the quantity names an element, that atom can be of another element from one member to the next, as the one that binds comes first. Outside metals each face has its own zero, its vacuum level, so a change of binding energy between faces includes that of their potentials, and spectra wouldn't show it as it stands. Members can differ in their site and coverage, and their own records have the known errors."], "members": [{"member": "amorphous SiO₂ with 4.1 Si–CH₃ per nm²", "note": "1s of surface O bonded to 2 Si, and to Hf of the species; its sort is unchecked against measurements", "r²SCAN": 0.45, "HSE06": 0.5, "PBEsol": 0.43}, {"member": "amorphous SiO₂ with 4.1 OH per nm²", "note": "1s of surface O bonded to H and Si, and to Hf of the species; its sort is unchecked against measurements", "r²SCAN": 0.37, "HSE06": 0.41, "PBEsol": 0.31}, {"member": "amorphous SiO₂ with 2.1 OSiMe₃ and 2.1 OH per nm²", "note": "1s of surface O bonded to H and Si, and to Hf of the species; its sort is unchecked against measurements", "r²SCAN": 0.47, "HSE06": 0.5, "PBEsol": 0.4}, {"member": "dried amorphous SiO₂, with strained, exposed Si and 1.4 free OH per nm²", "note": "1s of surface O bonded to H and Si, and to Hf of the species; its sort is unchecked against measurements", "r²SCAN": 1.17, "HSE06": 1.2, "PBEsol": 1.07}], "agreement": {"margin": 0.1, "all methods": {"on_each_member's_sign": {"agree": 4, "disagree": 0}, "on_each_pair's_order": {"agree": 3, "disagree": 0, "too_close_to_tell": 3}}, "HSE06 against r²SCAN": {"on_each_member's_sign": {"agree": 4, "disagree": 0}, "on_each_pair's_order": {"agree": 3, "disagree": 0, "too_close_to_tell": 3}, "mean_difference": 0.0375, "mean_absolute_difference_as_percent_of_the_mean_size": 6.1, "mean_absolute_difference_in_changes_between_members_as_percent_of_their_mean_size": 2.9}, "PBEsol against r²SCAN": {"on_each_member's_sign": {"agree": 4, "disagree": 0}, "on_each_pair's_order": {"agree": 3, "disagree": 0, "too_close_to_tell": 3}, "mean_difference": -0.0625, "mean_absolute_difference_as_percent_of_the_mean_size": 10.2, "mean_absolute_difference_in_changes_between_members_as_percent_of_their_mean_size": 10.3}}}]}